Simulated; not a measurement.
{"material": "amorphous Ge₂₅Sb₁₅Te₆₀", "family": "infrared chalcogenide glasses", "design": {"base": "Te", "second": "Sb", "second_percent": 15, "third": "Ge", "third_percent": 25, "fourth": null, "fourth_percent": 0}, "nominal_atomic_percent": {"Ge": 25.0, "Sb": 15.0, "Te": 60.0}, "method": "One cell of this glass, which learned potentials quenched from the melt and DFT then relaxed. One cell's values scatter about the glass's. The melts were cooled under a load, which was chosen to bring six trial glasses near their measured densities. So fast a quench leaves more disorder than a real glass has, and the composition may really crystallise or unmix. VASP then calculated the cells in r²SCAN+rVV10 at one k-point, without spin. A cell counts as relaxed if no force is over 0.15 eV/Å. A learned potential proposes how the ions follow a strain or a field, and directions in which it slides are pinned. That can leave one cell's modulus a fifth too high. The moduli are Voigt's averages, an upper bound. Neighbours are counted within 0.4 Å of the sum of their covalent radii but not across four-membered rings, and their means are over the atoms. The mean bond length averages each kind of bond's median. The formation energy is from the elements' crystals and molecules, whose runs had their own cutoff and k-meshes, with no correction. The electrons' responses are plain r²SCAN's. The spectrum is of independent electrons on a finer mesh, with the empty bands raised by HSE06's shift. Tauc's line is fitted where α is 100,000 to 400,000 per cm. The index is at 1550 nm, from that spectrum alone. The index leaves out the defects' absorption, below the Tauc gap or under 0.25 eV in r²SCAN. A nearly gapless cell's index can be a fifth from the others'.", "check_against_measurements": {"summary": "Against measurements on chalcogenide films and glasses, this method's mean error, and its root-mean-square error in a change, were: density 3% low and 4% (32 cases, and 1 with no value); Young's modulus 14% low and 20% (32 cases); index 7% high and 11% (18 cases); dielectric constant κ 4% high and 24% (8 cases, and 2 with no value); Tauc gap 22% low and 29% (27 cases). Over amorphous materials of all sorts, they were 1% high and 2% for 50 bond lengths, and 1% high and 13% for 53 coordination numbers. Between like materials the Tauc gap did no better than predicting no change. There were too few cases to judge dielectric constant κ. No formation energy or thermal conductivity was compared.", "properties": {"density": {"bar": "met", "least_change_taken_as_resolved": "10%"}, "Young's modulus": {"bar": "missed, with an error in a change of 20%, against a bar of 13% and 44% for predicting no change", "least_change_taken_as_resolved": "22%"}, "refractive index": {"bar": "missed, with an error in a change of 11%, against a bar of 3.5% and 22% for predicting no change", "least_change_taken_as_resolved": "13%"}, "mean bond length": {"bar": "missed, with an error in a change of 2.7% among films, against a bar of 2% and 22% for predicting no change", "least_change_taken_as_resolved": "4%"}, "mean coordination number": {"bar": "missed, with an error in a change of 13% (15% among films), against a bar of 10% and 69% for predicting no change", "least_change_taken_as_resolved": "17%"}}, "failed": {"Tauc gap, between like materials": "an error in a change of 29%, against a bar of 9% and 24% for predicting no change"}}, "atoms_in_the_cell": {"Ge": 26, "Sb": 16, "Te": 62}, "density_g_per_cm3": 5.555, "youngs_modulus_gpa": 21.407, "mean_coordination": 2.788, "mean_bond_length_angstrom": 2.769, "formation_energy_ev_per_atom": 0.038, "static_dielectric_constant": 36.337, "refractive_index": 4.765, "tauc_gap_ev": 0.562, "bulk_modulus_gpa": 16.779, "shear_modulus_gpa": 8.314, "electronic_dielectric_constant": 17.683, "hse06_gap_between_levels_at_gamma_ev": 0.759, "failures": [], "structure_from_the_learned_potential": {"cubic_cell_side_angstrom": 14.987, "positions_angstrom": {"Ge": [[4.246, 0.676, 14.223], [7.855, 13.814, 10.297], [6.811, 1.271, 2.091], [11.533, 4.309, 10.195], [7.578, 7.531, 5.379], [0.615, 3.45, 3.146], [8.663, 14.756, 6.764], [10.562, 6.735, 7.321], [11.82, 4.947, 1.982], [0.169, 5.2, 10.637], [4.577, 9.285, 1.419], [0.703, 10.748, 8.135], [9.802, 2.544, 9.964], [1.248, 13.189, 11.693], [4.631, 14.247, 4.495], [6.3, 12.389, 1.954], [8.327, 10.246, 13.099], [10.533, 10.214, 5.333], [14.177, 1.281, 11.071], [9.323, 1.871, 1.826], [2.484, 12.554, 7.985], [12.273, 7.581, 12.194], [3.646, 10.211, 5.007], [11.668, 13.81, 10.219], [7.776, 5.051, 0.244], [11.35, 10.609, 14.491]], "Sb": [[5.049, 4.87, 2.921], [4.236, 9.159, 12.581], [14.276, 14.38, 6.723], [4.409, 4.36, 10.935], [7.316, 1.947, 12.967], [0.426, 0.22, 14.804], [6.621, 2.907, 7.891], [10.875, 8.631, 1.267], [1.866, 9.658, 10.347], [1.878, 8.43, 14.237], [13.599, 9.022, 2.216], [12.659, 1.238, 3.42], [12.073, 12.662, 2.855], [3.484, 1.637, 5.086], [8.164, 8.677, 9.304], [2.564, 5.124, 6.184]], "Te": [[7.79, 5.419, 2.832], [10.906, 9.01, 8.594], [1.849, 1.197, 11.045], [12.685, 1.013, 8.951], [0.389, 10.51, 12.588], [13.835, 3.258, 1.22], [0.323, 3.818, 8.462], [4.663, 12.381, 6.396], [7.654, 3.875, 10.712], [4.992, 6.714, 9.539], [7.179, 11.031, 10.81], [4.647, 6.701, 5.026], [3.543, 12.057, 10.333], [13.511, 14.41, 12.811], [11.296, 10.0, 11.972], [5.065, 0.671, 11.677], [13.582, 11.585, 0.371], [4.317, 6.801, 0.726], [9.936, 0.547, 11.634], [14.043, 7.534, 10.233], [10.42, 7.55, 4.783], [13.377, 6.44, 3.937], [13.188, 10.547, 4.611], [0.328, 8.82, 6.42], [8.144, 7.519, 14.418], [13.387, 3.694, 12.057], [1.167, 13.047, 4.984], [9.704, 2.208, 7.388], [13.459, 12.049, 8.203], [2.542, 13.43, 14.059], [4.647, 9.134, 7.373], [2.17, 5.648, 12.194], [10.202, 6.106, 11.521], [7.47, 9.956, 6.843], [1.547, 2.506, 13.615], [1.154, 6.015, 3.359], [5.667, 10.749, 14.45], [11.457, 14.279, 5.279], [1.833, 0.066, 8.115], [8.054, 6.006, 7.6], [3.706, 3.31, 8.362], [6.238, 0.104, 8.191], [3.714, 13.117, 2.375], [2.219, 7.301, 8.051], [2.121, 10.125, 1.503], [10.527, 3.208, 3.836], [6.275, 7.17, 12.276], [9.499, 12.421, 14.19], [9.606, 10.835, 2.832], [2.689, 2.056, 2.359], [5.976, 9.919, 3.538], [14.633, 2.517, 5.37], [7.248, 14.19, 3.902], [6.088, 2.752, 4.965], [12.492, 4.943, 7.799], [9.828, 3.467, 14.732], [11.108, 0.073, 1.072], [9.711, 12.943, 8.502], [5.604, 3.697, 14.524], [6.758, 14.596, 14.922], [13.111, 6.992, 14.544], [14.839, 13.97, 2.782]]}}, "structure_relaxed_by_dft": {"cubic_cell_side_angstrom": 15.2, "positions_angstrom": {"Ge": [[4.27, 0.576, 14.514], [8.022, 14.082, 10.321], [6.913, 1.19, 2.078], [11.574, 4.356, 10.281], [7.752, 7.833, 5.591], [0.566, 3.417, 3.172], [8.606, 15.143, 6.85], [10.656, 6.914, 7.545], [12.006, 4.977, 1.948], [0.025, 5.287, 10.712], [4.78, 9.532, 1.568], [0.766, 10.92, 8.263], [9.812, 2.57, 10.053], [1.156, 13.302, 11.793], [4.689, 14.344, 4.497], [6.36, 12.61, 1.909], [8.642, 10.307, 13.291], [10.778, 10.415, 5.368], [14.388, 1.356, 11.194], [9.446, 1.828, 1.867], [2.523, 12.765, 8.116], [12.38, 7.641, 12.365], [3.804, 10.407, 5.154], [11.838, 14.025, 10.298], [7.897, 5.122, 0.259], [11.594, 10.725, 14.745]], "Sb": [[5.187, 4.661, 3.194], [4.219, 9.207, 12.926], [14.483, 14.622, 6.782], [4.26, 4.335, 10.948], [7.331, 2.017, 13.135], [0.335, 0.185, 14.97], [6.629, 3.228, 7.855], [11.124, 8.715, 1.272], [1.954, 9.861, 10.554], [2.338, 7.935, 14.893], [13.853, 9.176, 2.17], [12.827, 1.236, 3.439], [12.277, 12.815, 2.834], [3.454, 1.447, 5.161], [8.26, 8.971, 9.468], [2.517, 5.254, 6.392]], "Te": [[7.839, 5.55, 2.874], [11.024, 9.162, 8.877], [1.869, 1.375, 11.283], [12.89, 1.015, 9.083], [0.314, 10.782, 12.607], [14.012, 3.266, 1.21], [0.28, 3.957, 8.542], [4.728, 12.624, 6.535], [7.697, 3.926, 10.856], [5.035, 6.709, 9.727], [7.551, 11.314, 11.052], [4.84, 6.494, 5.297], [3.599, 12.227, 10.487], [13.673, 14.664, 12.904], [11.474, 10.123, 12.221], [5.059, 0.678, 11.942], [13.836, 11.706, 0.339], [4.706, 6.983, 0.979], [9.983, 0.5, 11.711], [14.23, 7.693, 10.489], [10.57, 7.703, 4.993], [13.641, 6.534, 3.841], [13.439, 10.704, 4.585], [0.526, 8.993, 6.513], [8.362, 7.564, 14.497], [13.437, 3.753, 12.131], [1.172, 13.349, 4.989], [9.711, 2.374, 7.443], [13.71, 12.222, 8.222], [2.446, 13.604, 14.22], [4.88, 9.24, 7.437], [2.082, 5.698, 12.218], [10.301, 6.134, 11.72], [7.683, 10.288, 6.999], [1.427, 2.542, 13.825], [1.104, 5.987, 3.182], [5.72, 10.88, 14.628], [11.653, 14.478, 5.248], [1.75, 0.02, 8.305], [8.127, 6.219, 7.816], [3.646, 3.327, 8.331], [6.349, 0.426, 8.418], [3.745, 13.258, 2.38], [2.406, 7.509, 8.191], [2.191, 9.933, 1.682], [10.661, 3.227, 3.825], [6.344, 7.35, 12.371], [9.702, 12.494, 14.464], [9.808, 10.951, 2.877], [2.728, 2.035, 2.491], [6.169, 10.196, 3.685], [14.746, 2.597, 5.413], [7.324, 14.306, 3.889], [6.152, 2.549, 4.995], [12.567, 5.137, 7.932], [9.893, 3.44, 14.985], [11.26, 0.071, 1.061], [9.887, 13.306, 8.472], [5.713, 3.805, 14.709], [6.866, 14.77, 15.092], [13.297, 7.1, 14.704], [15.05, 14.247, 2.726]]}}, "run_times": ["melt and quench on a learned NEP in LAMMPS, and an anneal on PET-MAD-S 1.6, 6 runs (96 to 104 atoms): 1,135 to 1,583 s each on 4 vCPUs (AMD EPYC).", "r²SCAN+rVV10 relaxation in VASP, 5 runs (96 to 104 atoms): 1,068 to 2,344 s each on 16 vCPUs (AMD EPYC, Intel Xeon).", "r²SCAN response to a field in VASP, 3 runs (96 to 104 atoms): 2,784 to 4,110 s each on 16 vCPUs (AMD EPYC).", "r²SCAN+rVV10 force constants in VASP, 3 runs (96 to 104 atoms): 434 to 1,099 s each on 16 vCPUs (AMD EPYC).", "r²SCAN+rVV10 elastic constants in VASP, 5 runs (96 to 104 atoms): 1,196 to 2,015 s each on 16 vCPUs (AMD EPYC, Intel Xeon).", "HSE06 levels in VASP, 3 runs (96 to 104 atoms): 215 to 376 s each on 16 vCPUs (AMD EPYC, Intel Xeon).", "r²SCAN optical spectrum in VASP, 3 runs (96 to 104 atoms): 439 to 1,000 s each on 16 vCPUs (AMD EPYC, Intel Xeon)."]}